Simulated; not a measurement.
{"formula": "Sr4RhH7", "space_group": "C2/m", "property": "relaxed structure and formation energy", "method": {"name": "r²SCAN", "program": "dft", "known_error": "On compounds other than oxides and halides in our tests, it missed measured formation enthalpies by 0.06 eV per atom and volumes by 1.6% on average. Its competing phases and elements may have used any of our builds. Put on one zero, their energies agreed within 0.13 meV per atom in nine of ten, but about one magnetic run in fifty ended in another state."}, "notes": ["A learned potential took the relaxation's first steps, and DFT finished it. No distortion of lower symmetry was looked for, except any that an order of spins or orbitals brings, so the crystal may be unstable against one.", "The hull is built from a list of measured and predicted phases of these elements, in the same method. Most of those were relaxed by a learned potential and then loosely by DFT, which in a few left the potential's cell as it was.", "In our tests the cohesive energies of 22 transition metals missed by 0.4 eV per atom on average, and a compound carries its elements' errors in proportion.", "The states at the Fermi level are averaged over about 0.1 eV.", "The formation energy leaves out zero-point energy, which matters with so much hydrogen.", "A label such as Sr1 counts that element's sites, in the structure's order.", "The formation energy is relative to fcc Sr (ferromagnetic in r²SCAN, unlike the real metal; the moments lower that metal by about 8 meV per Sr atom), fcc Rh and H₂ molecules.", "Our list of phases has no other structure of this formula, so none was compared.", "r²SCAN can give a metal moments that are too large, or that the real one lacks, and can choose the wrong order."], "caution": "Some of these results are doubtful; see the notes after them.", "structure": {"cell": {"a": 14.506, "b": 3.901, "c": 10.227, "beta": 134.72}, "sites": [["Sr", "4i", 0.2651, 0, 0.8503], ["Sr", "4i", 0.4134, 0, 0.6745], ["Rh", "2a", 0, 0, 0], ["H", "2b", 0, 0.5, 0], ["H", "4i", 0.0701, 0, 0.9193], ["H", "4i", 0.1767, 0, 0.5364], ["H", "4i", 0.3579, 0, 0.1843]], "relaxed_in": "r²SCAN", "before_relaxation": {"source": "a calculated one from the Alexandria database", "space_group": "C2/m", "cell": {"a": 14.382, "b": 3.934, "c": 10.099, "beta": 134.49}, "sites": [["Sr", "4i", 0.2638, 0, 0.8505], ["Sr", "4i", 0.4139, 0, 0.6713], ["Rh", "2a", 0, 0, 0], ["H", "2b", 0, 0.5, 0], ["H", "4i", 0.0715, 0, 0.9167], ["H", "4i", 0.1808, 0, 0.5388], ["H", "4i", 0.358, 0, 0.1877]]}}, "values": {"formation_energy_eV_per_atom": -0.564, "energy_above_hull_meV_per_atom": 59, "cohesive_energy_eV_per_atom": 2.98, "band_gap_eV": 0.0, "states_at_fermi_level_per_eV_per_atom": 0.17, "unenhanced_sommerfeld_coefficient_mJ_per_K2_per_mol_of_atoms": 0.41, "density_g_per_cm3": 3.72, "volume_Å3_per_atom": 17.13, "magnetic_order": "ferromagnetic", "kind_of_order_is_decided_in_this_method": false, "net_moment_μB_per_formula_unit": 0.79, "dimensions_of_bonding": 3, "is_polar": false, "nearest_neighbours_Å": {"Rh–H": 1.7, "Sr–H": 2.48}, "neighbours": {"Sr1 and Sr2": "7 H at 2.48 to 2.69 Å", "Rh": "4 H (2 at 1.70 and 2 at 1.95 Å) [RhH₄ square, uneven bonds]", "H1": "2 Rh at 1.95 Å (180° apart) and 4 Sr (2 at 2.57 and 2 at 2.60 Å)", "H2": "1 Rh at 1.70 Å and 4 Sr (2 at 2.67 and 2 at 2.69 Å)", "H3 and H4": "4 Sr at 2.48 to 2.65 Å"}, "shortest_distances_of_other_pairs_Å": {"Sr–Rh": 3.23, "Sr–Sr": 3.65, "Rh–Rh": 3.9}, "lowest_mixture_of_other_formulas": [{"formula": "SrH2", "space_group": "Pnma", "share_of_atoms": 0.5, "formation_energy_eV_per_atom": -0.661, "structure_is_from": "the Materials Project"}, {"formula": "Sr2RhH4", "space_group": "I4/mmm", "share_of_atoms": 0.292, "formation_energy_eV_per_atom": -0.633, "structure_is_from": "Alexandria"}, {"formula": "Sr2RhH2", "space_group": "I4/mmm", "share_of_atoms": 0.208, "formation_energy_eV_per_atom": -0.517, "structure_is_from": "Alexandria"}], "energy_above_that_mixture_meV_per_atom": 59}, "notes_on_the_results": {"notes": ["Through its 7 H, each Sr shares a face with 1 Sr, edges with 5 Sr and 2 Rh, and corners with 7 Sr. Through its 4 H, Rh shares edges with 8 Sr, and corners with 2 Rh (Rh–H–Rh 180°).", "The magnetic order is undecided, since no order with opposed spins was tried."]}, "run_times": {"relaxation_and_ground_state": ["The learned potential PET-MAD, first guess at the structure, which DFT may not use (12 atoms): 17 s on 4 vCPUs (Intel Xeon).", "r²SCAN single point, 2 runs (12 atoms): 16 s (160 k-points, light settings) and 23 s (48 k-points, spin-polarised) on 4 vCPUs (Intel Xeon).", "r²SCAN single point, 4 runs (12 atoms): from 7 s (160 k-points, spin-polarised, light settings) to 26 s (540 k-points, spin-polarised) on 16 vCPUs, summing to 52 s.", "r²SCAN relaxation, 4 runs (12 atoms): from 14 s (180 k-points, spin-polarised, 7 steps) to 59 s (540 k-points, spin-polarised, 5 steps) on 16 vCPUs, summing to 2.1 min.", "r²SCAN single point with band energies (12 atoms, 540 k-points, bands at 309 k-points, spin-polarised): 13 s on 16 vCPUs (AMD EPYC).", "Together these used 54 vCPU-minutes."]}}